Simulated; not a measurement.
{"formula": "Ge", "space_group": "Fd-3m", "property": "point defect", "of": {"defect": "Cd on Ge's site"}, "method": {"name": "HSE06 supercell at one k-point, with the atoms relaxed from where r²SCAN left them after a search in PBEsol, and corrected for its size, with r²SCAN's changes of energy in a larger supercell of 128 atoms", "program": "VASP 6.6.1, with our DFT code for the band gap and the permittivities, our DFT code for the step to the valence-band top, and pydefect 0.10.1 for the correction", "known_error": "This sort of defect wasn't checked systematically, but donors' levels deeper than 0.1 eV were 0.3 eV from measured ones on average, and anion vacancies' 0.5 eV; those tests had no larger supercell and no relaxation in the hybrid. This method failed a later check on impurities in Ge, which was that check's only host with a gap under 1 eV. It missed 9 of 19 measured levels, and we allowed at most a fifth. With each missed one put at a band edge, it was off by 31% of the gap on average, and a guess of mid-gap by 24%. That leaves out 11 more, which it hadn't settled or hadn't been run for. Any check of this hybrid's levels against measurement, here or in the notes, used r²SCAN's step from the supercell's highest filled level to the valence-band top. None was repeated with the hybrid's own step, which is used here. That step is calculated in our DFT code, and is taken to be the same in VASP."}, "notes": ["Charges from 0 to −2 were calculated, in a supercell of 54 atoms whose images lie 12.0 Å apart. There, at one mean-value k-point, away from Γ, VASP relaxed nine defect structures with PBEsol, and then, with r²SCAN, the best at each charge that the defect held. A relaxation stops, often at its first step in the second functional, once it is predicted to gain under 4 meV more in the first or 8 meV in the second, and that gain is counted. One that runs out of steps may have up to 50 meV left. The size correction (after Kumagai and Oba) uses a static permittivity of 17.5. Across a direct gap of only 0.37 eV that permittivity may be too large, and so the correction too small.", "Only the nearest neighbours are listed, so longer bonds may be left out."], "caution": "Some of these results are doubtful; see the notes after them.", "values": {"host_band_gap_eV": 0.77, "stable_charges": [0, -1, -2], "further_charges_may_be_stable": true, "transition_levels": [{"charges": "0/-1", "above_valence_band_eV": null, "below_conduction_band_eV": null}, {"charges": "-1/-2", "above_valence_band_eV": null, "below_conduction_band_eV": null}]}, "structure": {"origin_choice": 2, "cell": {"a": 5.673}, "sites": [["Ge", "8a", 0.125, 0.125, 0.125]], "relaxed_in": "r²SCAN", "starting_structure": "a measured one from the Crystallography Open Database"}, "ground_state": {"method": "r²SCAN", "program": "our DFT code", "energy_above_hull_meV_per_atom": 0, "magnetic_order": "none"}, "notes_on_the_results": {"notes": ["VASP then relaxed the perfect cell and three of the defect's structures in HSE06, on the same lattice. The perfect cell's atoms hardly moved. The valence-band top is the perfect cell's highest level, moved by HSE06's own step from its k-point to the true top, and the gap of 0.8 eV is HSE06's by our DFT code. The step from the perfect cell's highest filled level to the valence-band top is 0.30 eV, by two HSE06 runs in our DFT code on r²SCAN's structures: the perfect supercell at its one k-point, and the crystal's own cell on a k-mesh. Having only one k-point shifts that level, usually downwards through the exact exchange, and counting the step from it cancels that error.", "A carrier is widely spread in the hybrid. In so small a cell its exchange with itself and the size correction then make its level too deep, so that isn't settled. In our tests such acceptors came out 0.15 to 0.35 eV deeper than measured.", "With r²SCAN, VASP also relaxed the states that are stable or nearly so in a larger supercell, of 128 atoms whose images lie 16.0 Å apart, and corrected them likewise. That changed their energies by +0.11 eV at 0, +0.02 eV at −1 and −0.11 eV at −2. HSE06 wasn't run in that cell, and its energies at those charges are given the same changes. A still larger cell might move a level by up to as much again, either way.", "As the Fermi level rises through the gap, the defect's charge goes from 0 to −1, then −2. (0/−1) isn't settled, and came out 0.26 eV above the valence-band top and 0.51 eV below the conduction-band bottom. (−1/−2) isn't settled, and came out 0.48 eV above the valence-band top and 0.28 eV below the conduction-band bottom. No positive state was found to be stable in the gap.", "Counting from the valence-band top, the study from r²SCAN's energies, in the same gap, has (0/−1) at 0.19 eV; (−1/−2) at 0.39 eV.", "At a charge of −2, it has 4 Ge at 2.49 Å, where Ge had 4 Ge at 2.46 Å. At a charge of −1, with one unpaired electron and 53% of the atoms' spin on three Ge and one Cd, it has 4 Ge at 2.49 to 2.55 Å, where Ge had 4 Ge at 2.46 Å. At a charge of 0, it has 4 Ge at 2.49 to 2.60 Å, where Ge had 4 Ge at 2.46 Å.", "The defect's own relaxation in HSE06 gained 0.01 eV at 0, 0.00 eV at −1 and 0.00 eV at −2. At a charge of 0 a carrier has a wide orbital, which in so small a cell gains up to 0.11 eV too much by exchange with itself, so it may be bound that much less.", "The following capture's numbers are only for information, and aren't settled, since its level isn't. At a charge of −2 the defect can capture a hole from the valence-band top, which frees 0.48 eV. The atoms then move, and give 0.11 eV to phonons, so the emission peaks at 0.37 eV. By the forces that set off that motion, the phonons' mean energy is 27 meV, and so the Huang–Rhys factor is 4.1. That makes the band 0.13 eV wide at half its height in the cold, and 0.19 eV at 300 K. The two states' parabolas cross 0.31 eV up, which is the classical barrier to capture without light. Any error in HSE06's gap passes into these energies.", "No run was made at a positive charge, since the search stops where PBEsol shows no level of the defect's own for more holes, so such a state isn't ruled out. That near the conduction-band bottom, and at so high a charge, (−1/−2) may not lie in the gap at all, given the error of the correction for the cell's size.", "The functionals r²SCAN, HSE06 and DD-RSH-CAM agree that this defect can turn negative (an acceptor level), and that it is stable at a charge of 0, −1 and −2. A level counts here however deep it is, and needn't dope the crystal. Further charges may be stable in each. No level has a value in two of them. These results aren't independent: each hybrid starts from r²SCAN's structures and spins and tries no other charge, and r²SCAN takes HSE06's band edges.", "The remaining notes are on the crystal's structure and ground state.", "In r²SCAN, a gap as narrow as this crystal's is often half the real one, or less."]}, "run_times": {"this_property": ["Our DFT code, r²SCAN single point (2 atoms, 6×6×6 k-mesh): 4 s on 4 vCPUs (Intel Xeon).", "Our DFT code, HSE06 single point with band energies (2 atoms, 7×7×7 k-mesh, bands at 3 k-points): 10 s on 16 vCPUs (AMD EPYC).", "Our DFT code, r²SCAN single point with band energies (2 atoms, 7×7×7 k-mesh, bands at 4 k-points): 5 s on 4 vCPUs (Intel Xeon).", "Our DFT code, r²SCAN DFPT Γ-point phonons, permittivity and Born charges with their ground state (2 atoms, 9×9×9 k-mesh, further k-points of its own for the field's response): 20 s on 4 vCPUs (Intel Xeon).", "pydefect, finite-size charge corrections, 13 runs: 2 to 3 s each on 4 vCPUs, summing to 29 s.", "Our DFT code, HSE06 single point of the perfect supercell for the step to the valence-band top (54 atoms, 1 k-point): 22 s on 16 vCPUs (Intel Xeon).", "Our DFT code, HSE06 single point with band edges for the step to the valence-band top (2 atoms, 576 k-points): 7 s on 16 vCPUs (Intel Xeon).", "Its runs, timed or not, include those on the perfect crystal, and the semilocal search for the defect's structures."]}}